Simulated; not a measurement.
{"formula": "CrCl2", "space_group": "Pnnm", "property": "relaxed structure and ground state", "method": {"name": "rVV10", "program": "VASP 6.6.1", "in_general": "The crystal is relaxed with density functional theory in VASP, a plane-wave PAW code, using rVV10, a nonlocal van der Waals functional, with spin. DFT starts from a learned potential's guess (PET-MAD or PET-OMat) where that lies near the starting structure, and from the starting structure too where the guess goes far. A few collinear magnetic orders are tried wherever a moment survives, and the relaxation keeps the starting symmetry unless such an order lowers it. All this is at 0 K, for perfectly ordered crystals, without zero-point energy, spin–orbit coupling or a Hubbard U. VASP gives the energies, forces and stresses, and our own optimiser moves the atoms and the cell, with the stress corrected for the finite cutoff.", "caveats": ["This functional's exchange is a GGA's, which makes a magnetic insulator's gap far too narrow, or closes it. In our test rev-vdW-DF2 gave NiCl₂ 1.0 eV, where HSE06 gave 4.2."]}, "notes": ["This functional's exchange is a GGA's, which makes a magnetic insulator's gap far too narrow, or closes it. In our test rev-vdW-DF2 gave NiCl₂ 1.0 eV, where HSE06 gave 4.2."], "values": {"volume_Å3_per_atom": 22.38, "density_g_per_cm3": 3.04, "formation_energy_eV_per_atom": -1.109, "band_gap_eV": 0.87, "least_direct_gap_eV": 0.93, "magnetic_order": "antiferromagnetic", "net_spin_moment_μB_per_formula_unit": 0.0, "largest_atomic_spin_moment_μB": 3.29}, "structure": {"cell": {"a": 5.894, "b": 6.621, "c": 3.44}, "sites": [["Cr", "2a", 0, 0, 0], ["Cl", "4g", 0.2656, 0.3605, 0]], "relaxed_in": "rVV10", "starting_structure": "a measured one from the Crystallography Open Database", "before_relaxation": {"space_group": "Pnnm", "cell": {"a": 5.957, "b": 6.621, "c": 3.48}, "sites": [["Cr", "2a", 0, 0, 0], ["Cl", "4g", 0.27, 0.359, 0]]}}, "measured": ["Measured at an unlisted temperature: a = 5.957 Å, b = 6.621 Å and c = 3.480 Å (Tracy et al., Acta Crystallographica 14, 927, 1961; COD 2310476). The relaxed volume is 2.2% smaller. In the measured cell, the relaxed fractional coordinates put every atom within 0.03 Å of its measured place."], "notes_on_the_results": {"notes": ["Relaxed CrCl₂: space group Pnnm, 6 atoms in the primitive cell, 22.38 Å³ per atom, 3.04 g/cm³", "Neighbours: Cr has 6 Cl (4 at 2.39 and 2 at 2.85 Å) [CrCl₆ octahedron, uneven bonds]. Cl has 3 Cr (2 at 2.39 and 1 at 2.85 Å, the nearest two 92° apart). The shortest Cr–Cr distance is 3.44 Å.", "Formation energy: −1.109 eV per atom, from antiferromagnetic bcc Cr (space group Im-3m) and Cl₂ molecules.", "Magnetism: antiferromagnetic, with no net moment. Spins are opposed in all of the Cr–Cr pairs at 3.44 Å and in half at 4.75 Å. The spins form (111) layers 1.4 Å apart, two up and two down. The moments within atomic spheres, whose radii are about 0.4 of each atom's shortest bond and so grow with it, are Cr ±3.29 μB.", "This is the lowest state found from 13 collinear starts. On the structure relaxed from parallel spins, rougher runs with fewer k-points give the states these energies in meV per Cr, by the share of Cr–Cr pairs that are opposed: this order (all at 3.52 Å, all at 5.89 Å and all at 6.56 Å), −26; all at 3.52 Å, none at 5.89 Å and none at 6.56 Å, −25; all at 3.52 Å, half at 5.89 Å and all at 6.56 Å, −24; all at 3.52 Å, all at 5.89 Å and half at 6.56 Å, −24; parallel, 0. With each relaxed and with the full k-points, this state lies 34 meV per Cr below parallel spins. The list leaves out further states, from −24 up.", "Band gap (rVV10): 0.87 eV, indirect. The least direct gap is 0.93 eV. That is in the zone of the magnetic cell, which is twice as large as the crystal's primitive cell and folds its bands."]}, "run_times": {"this_calculation": ["VASP, rVV10 single point, 20 runs (spin-polarised): from 26 s (6 atoms, 60 k-points, light settings) to 2.7 min (12 atoms, 96 k-points) on 16 vCPUs, summing to 25 min.", "VASP, rVV10 single point, 4 runs (24 atoms, spin-polarised, light settings): from 2.2 min (18 k-points) to 4.5 min (20 k-points) on 32 vCPUs, summing to 13 min.", "The learned potential PET-OMat, finite-difference Hessian to precondition DFT's relaxation, 6 runs: from 8 s (12 atoms) to 14 s (6 atoms) on 4 vCPUs (AMD EPYC), summing to 69 s.", "VASP, rVV10 relaxation, 6 runs (spin-polarised): from 3.0 min (6 atoms, 72 k-points, 3 steps) to 11 min (12 atoms, 36 k-points, 4 steps) on 16 vCPUs (AMD EPYC), summing to 38 min.", "VASP, rVV10 single point with band energies (12 atoms, 96 k-points, bands at 122 k-points, spin-polarised): 8.5 min on 16 vCPUs (Intel Xeon).", "Together these used 26 vCPU-hours."]}}